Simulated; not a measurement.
{"formula": "CaPb2CdTe4", "space_group": "P2/m", "property": "relaxed structure and formation energy", "method": {"name": "r²SCAN+rVV10", "program": "dft"}, "notes": ["A learned potential took the relaxation's first steps, and DFT finished it. No distortion of lower symmetry was looked for, except any that an order of spins or orbitals brings, so the crystal may be unstable against one.", "The hull is built from a list of measured and predicted phases of these elements, in the same method. Most of those were relaxed by a learned potential and then loosely by DFT, which in a few left the potential's cell as it was.", "Without spin–orbit coupling, which lowers free atoms of Tl, Pb, Bi and Po, the cohesive energy is too high.", "A label such as Pb1 counts that element's sites, in the structure's order.", "Our list of phases has no other structure of this formula, so none was compared."], "caution": "Some of these results are doubtful; see the notes after them.", "structure": {"cell": {"a": 7.799, "b": 4.483, "c": 7.802, "beta": 109.62}, "sites": [["Ca", "1a", 0, 0, 0], ["Pb", "1f", 0, 0.5, 0.5], ["Pb", "1g", 0.5, 0, 0.5], ["Cd", "1e", 0.5, 0.5, 0], ["Te", "2m", 0.263, 0, 0.7674], ["Te", "2n", 0.2512, 0.5, 0.2387]], "relaxed_in": "r²SCAN+rVV10", "before_relaxation": {"source": "a calculated one from the Alexandria database", "space_group": "P2/m", "cell": {"a": 7.883, "b": 4.531, "c": 7.884, "beta": 109.75}, "sites": [["Ca", "1a", 0, 0, 0], ["Pb", "1f", 0, 0.5, 0.5], ["Pb", "1g", 0.5, 0, 0.5], ["Cd", "1e", 0.5, 0.5, 0], ["Te", "2m", 0.2636, 0, 0.7682], ["Te", "2n", 0.2496, 0.5, 0.2386]]}}, "values": {"formation_energy_eV_per_atom": -0.796, "energy_above_hull_meV_per_atom": 59, "cohesive_energy_eV_per_atom": 3.27, "band_gap_eV": 0.0, "states_at_fermi_level_per_eV_per_atom": 0.006, "unenhanced_sommerfeld_coefficient_mJ_per_K2_per_mol_of_atoms": 0.014, "density_g_per_cm3": 6.96, "volume_Å3_per_atom": 32.12, "magnetic_order": "none", "formation_energy_with_spin_orbit_eV_per_atom": -0.745, "band_gap_with_spin_orbit_eV": 0.0, "states_at_fermi_level_with_spin_orbit_per_eV_per_atom": 0.011, "dimensions_of_bonding": 3, "is_polar": false, "nearest_neighbours_Å": {"Cd–Te": 3.08, "Ca–Te": 3.14, "Pb–Te": 3.21}, "neighbours": {"Ca": "6 Te (4 at 3.14 and 2 at 3.16 Å) [CaTe₆ octahedron, angles 87 to 93°]", "Pb1": "6 Te at 3.27 Å [PbTe₆ octahedron, angles 86 to 94°]", "Pb2": "6 Te (4 at 3.21 and 2 at 3.22 Å) [PbTe₆ octahedron, angles 87 to 93°]", "Cd": "6 Te (4 at 3.08 and 2 at 3.11 Å) [CdTe₆ octahedron, angles 87 to 93°]", "Te1": "2 Cd at 3.08 Å, 1 Ca at 3.16 Å and 3 Pb (1 at 3.22 and 2 at 3.27 Å)", "Te2": "1 Cd at 3.11 Å, 2 Ca at 3.14 Å and 3 Pb (2 at 3.21 and 1 at 3.27 Å)"}, "lowest_mixture_of_other_formulas": [{"formula": "PbTe", "space_group": "Fm-3m", "share_of_atoms": 0.5, "formation_energy_eV_per_atom": -0.489, "structure_is_from": "the Materials Project"}, {"formula": "CaTe", "space_group": "Fm-3m", "share_of_atoms": 0.25, "formation_energy_eV_per_atom": -1.927, "structure_is_from": "the Materials Project"}, {"formula": "CdTe", "space_group": "F-43m", "share_of_atoms": 0.25, "formation_energy_eV_per_atom": -0.517, "structure_is_from": "the Materials Project"}], "energy_above_that_mixture_meV_per_atom": 59}, "notes_on_the_results": {"notes": ["The values with spin–orbit coupling rest on a further run, with no atom moved. All the others leave it out. In our tests on four compounds of Pb, formation energies lay 0.12 eV per atom below measured enthalpies on average without the coupling, and 0.03 below with it. The coupling's change in the states at the Fermi level is only rough, above all near a band's edge, since its tetrahedra aren't corrected for the bands' curvature. The states vary steeply with energy near the Fermi level, so their average can be far from the density at that level itself.", "The states at the Fermi level are averaged over about 0.1 eV. The mesh of k-points doesn't resolve so few, so they and the Sommerfeld coefficient are only rough.", "Through its 6 Te, Ca shares edges with 2 Ca, 6 Pb and 4 Cd, and corners with 6 Pb. Through its 6 Te, Pb1 shares edges with 4 Ca, 6 Pb and 2 Cd, and corners with 6 Cd. Through its 6 Te, Pb2 shares edges with 2 Ca, 6 Pb and 4 Cd, and corners with 6 Ca. Through its 6 Te, Cd shares edges with 4 Ca, 6 Pb and 2 Cd, and corners with 6 Pb.", "The formation energy is relative to fcc Ca, fcc Pb, hcp Cd and trigonal Te.", "No moments survive from a start with parallel spins.", "Any gap is under 0.05 eV, as the valence and conduction bands touch or nearly do.", "With spin–orbit coupling it has no gap, as the valence and conduction bands overlap by at least 0.17 eV. Without it there is none, as they overlap by at least 0.02 eV. The two overlaps come from different k-points, so a change in them needn't all be the coupling's.", "Its bands, in r²SCAN+rVV10, touch or overlap only slightly, and that functional can close a real gap."], "on_the_method": {"known_error": "On compounds with a large volume per atom in our tests, it missed measured formation enthalpies by 0.06 eV per atom and volumes by 1.7% on average. Its competing phases and elements may have used any of our builds. Put on one zero, their energies agreed within 0.13 meV per atom in nine of ten, but about one magnetic run in fifty ended in another state."}}, "run_times": {"relaxation_and_ground_state": ["The learned potential PET-MAD, first guess at the structure, which DFT may not use (8 atoms): 9 s on 4 vCPUs (Intel Xeon).", "r²SCAN+rVV10 single point, 2 runs (8 atoms): 18 s (32 k-points, spin-polarised) and 26 s (144 k-points) on 4 vCPUs (Intel Xeon).", "r²SCAN+rVV10 relaxation (8 atoms, 32 k-points, 4 steps): 16 s on 4 vCPUs (Intel Xeon).", "r²SCAN+rVV10 single point with band energies (8 atoms, 96 k-points, bands at 164 k-points): 15 s on 16 vCPUs (Intel Xeon).", "r²SCAN+rVV10 single point with band energies (8 atoms, 96 k-points, bands at 32 k-points): 16 s on 4 vCPUs (Intel Xeon).", "r²SCAN+rVV10 single point with density of states (8 atoms, 80 k-points, 640-point k-mesh for the density of states): 17 s on 16 vCPUs (Intel Xeon).", "r²SCAN+rVV10+SOC single point with density of states (8 atoms, 80 k-points, 640-point k-mesh for the density of states): 3.6 min on 16 vCPUs (Intel Xeon).", "r²SCAN+rVV10+SOC single point with band energies (8 atoms, 80 k-points, bands at 11 k-points): 15 s on 16 vCPUs (Intel Xeon).", "Together these used 76 vCPU-minutes."]}}